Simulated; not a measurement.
{"formula": "Ba2BiAlO6", "space_group": "Fm-3m", "property": "refractive index and optical absorption", "method": {"name": "r²SCAN by independent particles, moved to HSE06's gap, without excitons, local fields, phonons or spin–orbit coupling", "program": "dft", "known_error": "In our tests on 54 crystals with direct gaps over 1.2 eV, it missed the refractive index measured below the gap by 3% on average, while Abbe numbers were about a quarter too high, and absorption near the edge was often only half the measured."}, "notes": ["The onsets share the error of HSE06's gap. In our tests on 150 semiconductors to which it gave 1 to 4 eV, HSE06 missed the measured gap by 0.3 eV on average, and was up to about 1 eV too narrow in ionic ones."], "caution": "Some of these results are doubtful; see the notes after them.", "values": {"refractive_index_at_long_wavelengths": 2.21, "electronic_permittivity": 4.88, "refractive_index_at_589_nm": 2.29, "abbe_number": null, "onset_of_direct_absorption_at_1_per_μm_eV": 1.6, "onset_above_band_gap_eV": 0.41, "onset_of_direct_absorption_at_10_per_μm_eV": 2.96, "direct_absorption_at_589_nm_per_μm": 7.6, "efficiency_of_an_ideal_solar_cell_0.5_μm_thick_by_direct_absorption_percent": 21.0}, "structure": {"cell": {"a": 8.128}, "sites": [["Ba", "8c", 0.25, 0.25, 0.25], ["Bi", "4a", 0, 0, 0], ["Al", "4b", 0.5, 0.5, 0.5], ["O", "24e", 0.2597, 0, 0]], "relaxed_in": "r²SCAN", "starting_structure": "a calculated one from the Alexandria database"}, "ground_state": {"method": "r²SCAN", "program": "dft", "energy_above_hull_meV_per_atom": 27, "magnetic_order": "none"}, "notes_on_the_results": {"notes": ["Every transition is moved up by 0.92 eV, which makes the least direct gap 1.19 eV, as in HSE06. That is also its band gap.", "The transition across r²SCAN's least direct gap, at Γ, is forbidden or nearly so: its Kane energy 2|p|²/m is under 0.01 eV. The first transition at that point whose mean Kane energy is 1 eV or more lies 0.41 eV higher.", "Direct absorption that is under 1 per μm, but can still matter in a thick piece, begins at the least direct gap of 1.19 eV.", "Up to 8 eV, the mean ε₂, smoothed, has a peak of 1.7 at 3.9 eV.", "Light of 589 nm lies above the direct gap, so the index there is the real part of a complex one, which we haven't tested and which can change fast with the wavelength. The index doesn't rise from 656 nm to 486, where it is 2.38 and 2.18, so it has no Abbe number.", "Sunlight (AM1.5G) offers 40.4 mA/cm² above the band gap of 1.19 eV, of which a film 500 nm thick on a mirror, with no reflection at its front, absorbs 25.7. With only the radiative loss of a perfect absorber with that gap, a film's efficiency would be 21.0%. That is as uncertain as the absorption near the edge.", "The shift exceeds the gap that it corrects, so the strength of the absorption near the edge is uncertain. If p, d or f levels of Bi form a band edge, spin–orbit coupling mixes them, which can brighten a weak or forbidden transition, though not one that parity forbids.", "The remaining notes are on the crystal's structure and ground state.", "In r²SCAN, a gap as narrow as this crystal's is often half the real one, or less."]}, "run_times": {"this_property": ["HSE06 single point with band energies (10 atoms, 5×5×5 k-mesh, bands at 3 k-points): 28 s on 16 vCPUs (AMD EPYC).", "r²SCAN single point with independent-particle optics, 2 runs (10 atoms, 6×6×6 k-mesh): 8 s (1 k-point for the optics, 23 empty bands) and 1.8 min (40 empty bands) on 4 vCPUs (AMD EPYC).", "Together these used 15 vCPU-minutes."]}}